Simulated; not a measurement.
{"formula": "CaAl2Si6O16", "space_group": "P1", "property": "Pockels effect", "method": {"name": "r²SCAN perturbation theory for χ⁽²⁾, the Raman tensors, the Born charges and the vibrations at Γ, in a clamped cell at 0 K and at low optical frequency", "program": "The DFT code, with our own scripts for combining those by Veithen, Gonze and Ghosez's formula", "known_error": "In our tests on ten bulk crystals with gaps over 1.5 eV in r²SCAN, a main entry was typically 16% from the measured one and 0.6 to 1.3 times it, but three or four times off against films of AlN and GaN, and other entries were rougher."}, "notes": ["r is in Voigt's notation, with x, y and z along a, b and c. Symmetry gives the entries that aren't listed, and all change sign in the inverted crystal.", "Each largest value is over all polarisations of the light and directions of the field. The field's sense, which isn't given, is the one that makes r positive, and its parts' signs follow that.", "A field E changes the refractive index n by −n³rE/2.", "The electrons' and the ions' parts are given for the six largest entries only.", "The remaining notes are on the crystal's structure and ground state.", "The gap in r²SCAN is typically 20 to 30% too narrow, by our tests."], "values": {"largest_r_pm_per_V": 1.01, "largest_n3r_pm_per_V": 3.59, "largest_n3r_over_the_permittivity_along_the_field_pm_per_V": 0.72, "of_the_largest_r": {"light_polarised": "at θ = 23° from z and φ = −103° from x", "field": "at θ = 81° from z and φ = −146° from x", "electrons_part_pm_per_V": 0.03, "ions_part_pm_per_V": 0.98, "clamped_permittivity_along_the_field": 5.01, "vibrations_that_give_most": [{"frequency_cm-1": 73, "part_pm_per_V": 0.57, "kinetic_energy": "64% on O, 16% on Si and 11% on Ca"}]}, "of_the_largest_n3r_over_the_permittivity": {"light_polarised": "at θ = 27° from z and φ = −99° from x", "field": "at θ = 80° from z and φ = −137° from x", "refractive_index": 1.524, "r_pm_per_V": 1.0, "electrons_part_pm_per_V": 0.02, "ions_part_pm_per_V": 0.98, "clamped_permittivity_along_the_field": 4.94, "vibrations_that_give_most": [{"frequency_cm-1": 73, "part_pm_per_V": 0.59, "kinetic_energy": "64% on O, 16% on Si and 11% on Ca"}]}, "r_pm_per_V": {"r22": -0.87, "r31": -0.77, "r32": -0.49, "r13": 0.41, "r41": 0.2, "r51": 0.2, "r61": 0.15, "r12": -0.15, "r33": 0.13, "r63": 0.1, "r52": -0.1, "r23": 0.09, "r53": -0.09, "r21": -0.06, "r42": 0.05, "r11": 0.05, "r43": -0.03, "r62": -0.02}, "electrons_parts_pm_per_V": {"r22": -0.03, "r31": -0.09, "r32": 0.04, "r13": 0.05, "r41": 0.0, "r51": 0.05}, "ions_parts_pm_per_V": {"r22": -0.84, "r31": -0.68, "r32": -0.53, "r13": 0.36, "r41": 0.2, "r51": 0.15}, "refractive_indices_for_light_polarised": {"at θ = 64° from z and φ = 10° from x": 1.509, "at θ = 82° from z and φ = −84° from x": 1.518, "at θ = 28° from z and φ = 170° from x": 1.53}}, "structure": {"cell": {"a": 4.846, "b": 8.372, "c": 8.674, "alpha": 89.61, "beta": 89.75, "gamma": 89.21}, "sites": [["Ca", "1a", 0.0194, 0.0132, -0.0132], ["Al", "1a", 0.0005, 0.8516, 0.6662], ["Al", "1a", 0.7959, 0.717, 0.1661], ["Si", "1a", 0.0412, 0.2319, 0.6693], ["Si", "1a", 0.2878, 0.2118, 0.3312], ["Si", "1a", 0.3, 0.8496, 0.3336], ["Si", "1a", 0.5184, 0.7317, 0.8471], ["Si", "1a", 0.5586, 0.3628, 0.8394], ["Si", "1a", 0.7839, 0.3459, 0.1596], ["O", "1a", 0.0371, 0.2193, 0.2026], ["O", "1a", 0.0796, 0.8428, 0.1909], ["O", "1a", 0.1589, 0.2596, 0.4969], ["O", "1a", 0.1447, 0.8226, 0.4918], ["O", "1a", 0.2215, 0.8202, 0.8274], ["O", "1a", 0.2882, 0.2595, 0.7954], ["O", "1a", 0.4164, 0.0351, 0.3245], ["O", "1a", 0.4682, 0.5408, 0.884], ["O", "1a", 0.5308, 0.332, 0.2812], ["O", "1a", 0.5522, 0.7304, 0.3078], ["O", "1a", 0.6702, 0.8125, -0.0049], ["O", "1a", 0.6871, 0.2685, 0.9924], ["O", "1a", 0.703, 0.748, 0.6965], ["O", "1a", 0.7903, 0.3575, 0.7044], ["O", "1a", 0.8968, 0.5199, 0.1403], ["O", "1a", 0.9309, 0.0567, 0.7088]], "relaxed_in": "r²SCAN", "starting_structure": "a calculated one from the Materials Project"}, "ground_state": {"method": "r²SCAN", "program": "dft", "energy_above_hull_meV_per_atom": 43, "magnetic_order": "none"}, "notes_on_the_results": {"notes": ["The electrons' response keeps r²SCAN's own gap, which is about 5.3 eV on its k-mesh, though a mesh can miss the band edges. The cell is clamped, as above its acoustic resonances, so the part that a piezoelectric strain adds is left out.", "An assumed error of 0.06 eV/Å² in the force constants could change the largest r by about 0.14 pm/V.", "The product n³r is largest for about the same light and field as r.", "An assumed error of 0.06 eV/Å² in the force constants could change the r in the largest n³r over the permittivity by about 0.14 pm/V."]}, "run_times": {"this_property": ["r²SCAN DFPT Raman tensors and χ⁽²⁾ with their ground state (25 atoms, 16 k-points, 45-point k-mesh for the density and further k-points of its own for the field's response): 2.2 min on 16 vCPUs (Intel Xeon).", "r²SCAN DFPT Γ-point phonons, permittivity and Born charges with their ground state (25 atoms, 24 k-points, further k-points of its own for the field's response): 53 s on 16 vCPUs (AMD EPYC).", "Together these used 50 vCPU-minutes."]}}